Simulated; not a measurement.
{"formula": "CaFe2AsP", "space_group": "I4mm", "property": "magnetic ordering temperature, exchange couplings and magnons", "method": {"name": "r²SCAN linear response, with a classical Monte Carlo", "program": "The DFT code and UppASD 6.0.2"}, "notes": ["The spins are turned slightly, with all the electrons free to relax, and the energy is mapped on E = −Σ J e·e over pairs of unit vectors, so a positive J favours parallel spins.", "The Curie–Weiss temperature is much rougher than an ordering temperature, and can have the wrong sign where couplings compete.", "A coupling's neighbours are the number of such pairs that an atom of its first site has, on average.", "The remaining notes are on the crystal's structure and ground state.", "r²SCAN puts the magnetic metals Cr, Fe and Co too low in energy beside many of their compounds, so one that has been made can seem unstable, most of all where that element is among its competing phases.", "In square sheets of Fe in tetrahedra, r²SCAN gives moments that are too large, and often a gap. Real crystals with such sheets are mostly metals, with smaller moments or, as in FeSe and LiFeAs, no magnetic order.", "r²SCAN can give a metal moments that are too large, or that the real one lacks, and can choose the wrong order."], "caution": "Some of these results are doubtful; see the notes after them.", "structure": {"cell": {"a": 3.843, "c": 11.767}, "sites": [["Ca", "2a", 0, 0, 0], ["Fe", "4b", 0, 0.5, 0.239], ["As", "2a", 0, 0, 0.3621], ["P", "2a", 0, 0, 0.6343]], "relaxed_in": "r²SCAN", "starting_structure": "a calculated one from the Open Quantum Materials Database"}, "values": {"neel_temperature_K": 284, "mean_field_temperature_K": 551, "curie_weiss_temperature_K": -1100, "model_keeps_the_order": true, "magnon_bandwidth_meV": 410, "fastest_magnon_speed_km_per_s": 110, "slowest_magnon_speed_km_per_s": 51, "mean_spins_with_what_they_induce_μB": {"Fe": 2.67}, "chief_couplings": [{"pair": "Fe–Fe", "distance_Å": 2.72, "neighbours": 2, "spins": "opposed", "J_meV": -94.7}, {"pair": "Fe–Fe", "distance_Å": 2.72, "neighbours": 2, "spins": "parallel", "J_meV": 36.4}, {"pair": "Fe–Fe", "distance_Å": 3.84, "neighbours": 2, "spins": "opposed", "J_meV": -51.3}, {"pair": "Fe–Fe", "distance_Å": 3.84, "neighbours": 2, "spins": "opposed", "J_meV": -26.8}, {"pair": "Fe–Fe", "distance_Å": 5.43, "neighbours": 2, "spins": "parallel", "J_meV": -9.1}, {"pair": "Fe–Fe", "distance_Å": 5.43, "neighbours": 2, "spins": "parallel", "J_meV": -1.4}, {"pair": "Fe–Fe", "distance_Å": 5.88, "neighbours": 2, "spins": "opposed", "J_meV": -3.1}, {"pair": "Fe–Fe", "distance_Å": 6.08, "neighbours": 4, "spins": "opposed", "J_meV": -2.3}, {"pair": "Fe–Fe", "distance_Å": 6.08, "neighbours": 4, "spins": "parallel", "J_meV": 2.2}, {"pair": "Fe–Fe", "distance_Å": 6.48, "neighbours": 4, "spins": "parallel", "J_meV": 2.0}, {"pair": "Fe–Fe", "distance_Å": 6.48, "neighbours": 4, "spins": "opposed", "J_meV": -1.1}]}, "ground_state": {"method": "r²SCAN", "program": "dft", "energy_above_hull_meV_per_atom": 47, "magnetic_order": "antiferromagnetic"}, "notes_on_the_results": {"notes": ["In this calculation it is a metal.", "All of one atom's couplings add up to: Fe +435 meV. In such a sum each counts as positive where it favours this order. The model fades them out between 12 and 24 Å, and each sum is of the faded ones, though the chief couplings are given whole. Pairs that the crystal's symmetry relates have different couplings in this order, which no Heisenberg model on a rigid lattice would give. One cause may be that the order strains the cell, so that the pairs' lengths differ from those listed by up to 0.10 Å. The couplings are therefore averaged for all but the magnons, and then add up to: Fe +142 meV. In the model, parallel spins lie 213 meV per spin above this order, with the structure held.", "In the model this order is stable against every small turn, so no spiral, canting or other order lies lower.", "Couplings that oppose this order cancel 42% of those that favour it. The Monte Carlo's figure is sensitive to errors in that share.", "The magnons are from linear spin-wave theory without anisotropy. The higher magnons would be broadened by the electrons' spin flips.", "The response is on a k-mesh of 648 points, with a smearing of 0.1 eV.", "A metal's distant couplings converge slowly. In our test on 142 metals of up to 16 atoms, by the force theorem, a k-mesh 1.5 times as fine, with the couplings faded out by 36 Å, changed the mean-field temperature by a median 1%. It changed those stiffnesses and magnon speeds that we would give as values by a median 3%, and one in ten by over 14%, and it reversed the order's stability against small turns in 9 of the metals.", "The remaining notes are on the crystal's structure and ground state.", "In its magnetic order, a distortion strains the crystal by up to 1.8%, which is averaged out in the structure that is given."]}, "run_times": {"this_property": ["r²SCAN single point (10 atoms, 96 k-points, spin-polarised, light settings): 11 s on 4 vCPUs (AMD EPYC).", "r²SCAN single point with exchange couplings (10 atoms, 648 k-points, spin-polarised): 10 min on 16 vCPUs (Intel Xeon).", "UppASD, classical Heisenberg Monte Carlo temperature scan with the model's ground state and spin waves (4 spins and 2,632 couplings per cell, supercells of some thousands of spins): 9.5 min on 4 vCPUs (AMD EPYC).", "Together these used 3.4 vCPU-hours."]}}